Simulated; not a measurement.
{"property": "capture of carriers at a defect's level", "host": "α-Al₂O₃", "formula": "Al2O3", "space_group": "R-3c", "defect": "F on a site of O next to Y on a site of Al", "symbol": "F_O–Y_Al", "level": "(-1/-2)", "series": ["Capture at the levels of F_O–Y_Al in α-Al₂O₃", "Capture at the (-1/-2) level of F_O in α-Al₂O₃, alone and with a neighbouring defect", "Capture at the (-1/-2) level of Y_Al in α-Al₂O₃, alone and with a neighbouring defect"], "method": "Every value is calculated by DFT, and not measured, in our plane-wave PAW DFT code. Each is under its method's name: the screened hybrid HSE06; DD-r²SCAN, which is r²SCAN with a share of 1/ε∞ = 0.322 of unscreened exact exchange; the middle-range hybrid HISS; or plain r²SCAN, whose gap is too narrow. The cell has 190 sites, on r²SCAN's lattice, with one mean-value k-point and smooth cutoffs centred on 510 eV (HSE06 and HISS) and 570 eV (DD-r²SCAN and r²SCAN). Each charge's start came from a search of many sites, shapes and spins in r²SCAN and HSE06, on an earlier build. HSE06 relaxed those starts. To find two states that a downhill path joins, one charge's structure is then given the other charge and relaxed. Each method relaxed both states at those spins, and followed each along the line through the minima, with closed shells kept unpolarised. Lower electronic states were searched for at both minima's structures, and not at the other points. The points take a looser SCF tolerance than the default, which moved a test's energy by under 0.2 meV. Where the carrier leaves its orbital on the defect, the difference of the two curves is extended as a straight line. Levels have Kumagai and Oba's correction (Phys. Rev. B 89, 195205), and count from that method's own band edges. The ions beyond the cell are added, as a second vibration that a point charge displaces, to the relaxation energies, Huang–Rhys factors, light, barriers and cross-sections. Cross-sections follow Alkauskas, Yan and Van de Walle (Phys. Rev. B 90, 075202), on each method's anharmonic curves. All take HSE06's electron–phonon coupling with the bands within 26 meV of the edge, uncorrected for the cell's charge, and a point charge's Sommerfeld factor at HSE06's harmonic mean mass. That analysis is by our own code. There is no spin–orbit coupling, dispersion term, vibrational entropy or narrowing of the gap by vibrations.", "lab_check": {"result": "This kind missed most of the marks that were set before it was compared with measurements. Only its levels passed. The figures are HSE06's, mostly for Si, Ge and GaN, and no gate oxide or silicon nitride was checked.", "levels": "Passed in HSE06 and DD-r²SCAN, and missed in the other two. 55 of 57 were found, and missed by 0.13 eV on average (10% of the gap), and by up to 0.67. DD-r²SCAN's missed by 0.13, HISS's by 0.18 and r²SCAN's by 0.28. Differences within a host missed by 0.14 eV, which is 90% of their mean size, though those over 0.2 eV had the right sign in 93% of pairs. The only three in oxides (Ga₂O₃ and ZnO) were all about 0.4 eV too shallow (34 to 71% of their depth). HSE06's gaps of GaN and AlN are 8% too narrow, and the other hybrids' 5 to 16% too wide. Oxides' gaps may be further off.", "relaxation_energies": "Missed. 20 were too large by 0.17 eV on average (53% of the measured mean), as an offset and not a factor, and the other hybrids' were larger still. In GaN about 0.07 eV of that comes from how the measured ones are defined. Changes within a host were good to 28%, and those over 0.1 eV had the right sign in 96% of pairs. Ten phonon energies were 37% too low, largely as they leave out the ions beyond the cell.", "light": "Missed. All 16 energies were too low, by 0.45 eV on average (17%; DD-r²SCAN's missed by 12% and HISS's by 11%) and by up to 1.3 in ZnO, though changes over 0.2 eV within a host all had the right sign. Ten widths in GaN were within 11% on average, but their order was unreliable.", "cross_sections": "Missed badly. 30 of 44 got a value. The 16 that release under three times their relaxation energy were off by a median factor of 10, and by up to 10⁵. The other 14 were off by a median factor of about 6,000, and by up to 10¹⁰ or more, nearly all too low, as were all 7 at attractive centres.", "barriers": "Missed. The cross-sections' own had a value for only 11, which missed by 0.02 eV on average, or as much as their size. Of the 16 classical barriers on the curves, 8 were under 0.1 eV, and the rest were 0.12 to 2.3 eV. So a high barrier or a small cross-section here doesn't show that the real capture is slow."}, "known_error": "A random sample, of 69 levels of 25 defects, was repeated in HSE06 in a cell about twice as large, at one k-point. In gaps over 2 eV the levels moved by 0.3% of the gap on average, the relaxation energies by 1.5% of their mean and the barriers by 5% of theirs. In narrower gaps those were 1.3%, 7% and 27%, the last mostly in a few cases. Cross-sections typically moved under twofold, but at worst by over 10⁵ (in Ge). By the later, fuller set of those repeats, about one in nine distances between the minima, and one in seven Huang–Rhys factors, moved by 10% or more. Searching 26 crossings in all coordinates changed their barriers by about 20% of their mean, and lowered 5 by over 0.1 eV. In a small cell, VASP's HSE06 repeated 172 sums of the two relaxation energies to 0.3% of their mean in the wider gaps, and to 0.5% in the narrower. In one more it ended in another electronic state, and was 55% higher. A barrier that rests on an extended curve is rough. Searching 61 defects again, with three times the random moves, found a lower state at 7 of their 183 stable charges (4%).", "definitions": "Q is the mass-weighted distance along the straight line from the higher charge's minimum (x = 0) to the lower's (x = 1). A charge's relaxation energy is its energy at the other's structure above its own minimum. Its phonon energy is from the cell's curvature along Q about that minimum, and its Huang–Rhys factor counts the phonons in its relaxation. A barrier on the curves is the least classical energy at which the two states meet, with the carrier at its band's edge. Tunnelling or a crossing off the line can make a real activation energy far lower, and a repulsive centre's field adds to it. Marcus's is (released − λ)²/4λ, for the mean relaxation energy λ, where the two are within twofold. A capture is inverted if it releases more than the final charge's relaxation energy. Light's energies are vertical ones, between the level and that band's edge. They're given where they lie in the gap and both charges keep the carrier on the defect, and don't show that it glows. A width is at half height, for a Gaussian. It takes one vibration along the line for all those in the cell, and so is narrower than they would give wherever soft and stiff ones both take part. A cross-section is for direct capture by many phonons alone, into one final structure, and is the coefficient over √(3kT/m), with the density-of-states mass. It leaves out capture through excited or hydrogen-like states, other vibrations, Auger capture and light, so a real one can be far larger. The carrier is taken to be in its band, though many oxides trap holes by themselves. A host's atom between the sites, with an empty site beside it, has sometimes just swung aside by about 1 Å, with its bonds whole. A small v is a vacancy.", "notes_with_values_in_HSE06_unless_they_name_another_method": ["Some of these results are doubtful; see the notes after them."], "band_gap_eV": {"HSE06": 8.11, "DD-r²SCAN": 10.15, "HISS": 9.45, "r²SCAN": 7.15}, "level_above_valence_band_eV": {"HSE06": 7.5, "DD-r²SCAN": 8.62, "HISS": 8.27, "r²SCAN": 6.65}, "distance_between_the_minima_u½Å": {"HSE06": 3.08, "DD-r²SCAN": 3.33, "HISS": 3.29, "r²SCAN": 3.0}, "longest_move_of_an_atom_Å": {"HSE06": 0.38, "DD-r²SCAN": 0.42, "HISS": 0.41, "r²SCAN": 0.36}, "part_of_each_relaxation_energy_from_ions_beyond_the_cell_eV": 0.39, "states": [{"charge": -1, "net_spin_μB": 0, "structure_in_HSE06": "One F lies between the sites, with 1 Al at 1.71 Å and 1 Y at 2.13 Å. One Y lies 0.36 Å from a 6-fold site of Al, with 6 O at 2.11 to 3.02 Å and 1 F at 2.13 Å. A 4-fold site of O is empty, 1.31 Å from the F and 1.57 Å from the Y. Those two atoms are 2.13 Å apart.", "relaxation_energy_eV": {"HSE06": 1.43, "DD-r²SCAN": 1.54, "HISS": 1.53, "r²SCAN": 1.4}, "phonon_energy_meV": {"HSE06": 32, "DD-r²SCAN": 33, "HISS": 33, "r²SCAN": 32}, "Huang_Rhys_factor": {"HSE06": 36.0, "DD-r²SCAN": 39.0, "HISS": 38.0, "r²SCAN": 35.0}}, {"charge": -2, "net_spin_μB": 1, "structure_in_HSE06": "One F lies between the sites, with 2 Al at 1.82 to 1.92 Å, 5 O at 2.18 to 2.38 Å and 1 Y at 2.24 Å. One Y lies 0.40 Å from a 6-fold site of Al, with 5 O at 2.14 to 2.48 Å, 1 F at 2.24 Å and 1 Al at 2.72 Å. A 4-fold site of O is empty, 1.65 Å from the F and 1.47 Å from the Y. Those two atoms are 2.24 Å apart.", "relaxation_is_a_rough_one_from_an_extended_curve_in": "HSE06 and r²SCAN", "relaxation_energy_eV": {"HSE06": 1.66, "DD-r²SCAN": 1.78, "HISS": 1.78, "r²SCAN": 1.64}, "phonon_energy_meV": {"HSE06": 41, "DD-r²SCAN": 41, "HISS": 41, "r²SCAN": 41}, "Huang_Rhys_factor": {"HSE06": 35.0, "DD-r²SCAN": 37.0, "HISS": 37.0, "r²SCAN": 34.0}}], "electron_capture": {"reaction": "F_O–Y_Al(-1) + e⁻ → F_O–Y_Al(-2)", "centre": "repulsive", "energy_released_eV": {"HSE06": 0.61, "DD-r²SCAN": 1.53, "HISS": 1.18, "r²SCAN": 0.5}, "barrier_on_the_curves_eV": {"DD-r²SCAN": 0.01, "HISS": 0.06}, "Marcus's_barrier_eV": {"HSE06": 0.14, "DD-r²SCAN": 0.0, "HISS": 0.03, "r²SCAN": 0.17}, "absorbed_light_that_frees_the_carrier_eV": {"HSE06": 2.04, "DD-r²SCAN": 3.07, "HISS": 2.71, "r²SCAN": 1.9}, "direct_multiphonon_cross_section_at_300_K_cm²": {"HSE06": 1.1e-19, "DD-r²SCAN": 4.5e-17, "HISS": 7.6e-18, "r²SCAN": 3.3e-20}, "its_range_among_the_hybrids_in_decades": 2.6, "in_HSE06": {"coupling_eV_per_u½Å": 0.022, "coupling_taken_at": "F_O–Y_Al(-2)", "Sommerfeld_factor_at_300_K": 0.011, "coefficient_at_300_K_cm³_per_s": 2e-12, "cross_section_cm²": {"150 K": 2.3e-21, "450 K": 6.9e-19}, "its_activation_energy_near_300_K_eV": 0.13}}, "hole_capture": {"reaction": "F_O–Y_Al(-2) + h⁺ → F_O–Y_Al(-1)", "centre": "attractive", "energy_released_eV": {"HSE06": 7.5, "DD-r²SCAN": 8.62, "HISS": 8.27, "r²SCAN": 6.65}, "barrier_on_the_curves_eV": {"HSE06": "over 2.5", "DD-r²SCAN": "over 2.5", "HISS": "over 2.5", "r²SCAN": "over 2.5"}, "Marcus's_barrier_eV": {"HSE06": "over 2.5", "DD-r²SCAN": "over 2.5", "HISS": "over 2.5", "r²SCAN": "over 2.5"}, "emitted_light_eV": {"HSE06": 6.07, "DD-r²SCAN": 7.08, "HISS": 6.73, "r²SCAN": 5.25}, "its_width_at_0_K_eV": {"HSE06": 0.62, "DD-r²SCAN": 0.62, "HISS": 0.62, "r²SCAN": 0.62}, "doubts_on_the_cross_section": "In HSE06 the capture releases over three times its relaxation energy, where one vibration gives far too little, and other routes usually take over. An attractive centre often captures much faster through its hydrogen-like states.", "direct_multiphonon_cross_section_at_300_K_cm²": {"HSE06": "under 1e-24", "DD-r²SCAN": "under 1e-24", "HISS": "under 1e-24", "r²SCAN": "under 1e-24"}, "in_HSE06": {"coupling_eV_per_u½Å": 0.013, "coupling_taken_at": "F_O–Y_Al(-2)", "Sommerfeld_factor_at_300_K": 31.0}}, "agreement_between_methods": {"the_level_lies": {"in the gap's upper half": "HSE06, DD-r²SCAN, HISS and r²SCAN"}, "the_lower_barrier_on_the_curves_is": {"the electron's": "HSE06, DD-r²SCAN, HISS and r²SCAN"}, "the_electron's_capture_is": {"not inverted": "HSE06, DD-r²SCAN, HISS and r²SCAN"}, "the_hole's_capture_is": {"inverted": "HSE06, DD-r²SCAN, HISS and r²SCAN"}, "range_of_λ_among_the_hybrids_as_percent_of_its_mean": 7}, "atoms_in_HSE06": {"orbital_that_takes_the_carrier": "By Löwdin's projections at x = 0.5 and one k-point, which can make like atoms differ, it has 48% on Y1 (mostly d), 12% on Al3 (mostly p) and 11% on Al1 (mostly p), and 1% on the half of the atoms that is furthest from the defect.", "bonds_and_near_distances_that_change_most_Å_from_-1_to_-2": ["Al4–F1 2.368 → 1.915", "O9–Y1 3.025 → 3.274", "Al1–O12 1.847 → 2.018", "O9–Al1 1.966 → 2.131", "O10–Y1 3.241 → 3.093", "O11–Y1 3.199 → 3.332"], "columns": "atom | place at x = 0, in Å from the defect's middle | move to x = 1, in Å | moments at x = 0 and 1, in μB", "nearest_atoms": ["F1 | 0.19 1.01 0.26 | 0.09 0.16 0.33 | 0.00 0.04", "Y1 | 0.32 -1.12 0.13 | -0.07 0.09 0.04 | 0.00 0.36", "Al1 | 0.50 1.66 -1.30 | -0.11 -0.17 0.10 | 0.00 0.12", "Al2 | -1.92 0.09 -1.64 | 0.08 0.08 -0.01 | 0.00 0.02", "Al3 | -2.09 0.11 0.90 | 0.00 0.02 0.07 | 0.00 0.17", "O1 | -0.47 -2.99 -0.44 | 0.03 0.03 0.00 | 0.00 0.00", "O2 | 2.35 -1.11 -0.43 | -0.03 0.00 -0.03 | 0.00 0.02", "O3 | -1.12 -1.21 1.85 | -0.02 -0.01 0.08 | 0.00 0.04", "O4 | 2.27 1.44 -0.48 | -0.03 -0.04 0.00 | 0.00 0.01", "O5 | -1.32 1.62 1.83 | -0.09 0.01 0.06 | 0.00 0.01", "O6 | 1.31 -0.02 1.94 | 0.06 -0.07 0.06 | 0.00 0.00", "O7 | -0.34 3.12 -0.46 | -0.03 -0.03 0.00 | 0.00 0.00", "Al4 | 0.41 1.47 2.57 | 0.00 -0.03 -0.09 | 0.00 0.01", "O8 | 1.13 -2.60 1.83 | 0.01 -0.02 0.02 | 0.00 0.00", "O9 | 1.13 0.21 -2.46 | 0.11 0.01 -0.22 | 0.00 0.06", "O10 | -2.88 -1.27 -0.41 | 0.09 0.03 0.02 | 0.00 0.04", "O11 | 1.32 -2.62 -2.51 | 0.01 -0.01 -0.03 | 0.00 0.00", "O12 | 1.16 2.80 -2.59 | -0.01 -0.04 0.02 | 0.00 0.00"]}, "curves_in_HSE06": {"columns": "x | Q in u½Å | the cell's energy in eV above its own minimum, of F_O–Y_Al(-1) | of F_O–Y_Al(-2). Brackets mark a point that the curve leaves out, as one charge's electrons are changing their state there or before it, and a dash one that wasn't obtained.", "points": ["-1.26 | -3.88 | 2.629 | –", "-0.96 | -2.97 | 1.428 | –", "-0.67 | -2.06 | 0.632 | –", "-0.36 | -1.12 | 0.171 | (1.591)", "0.00 | 0.00 | 0.000 | (1.204)", "0.25 | 0.77 | 0.068 | 0.772", "0.50 | 1.54 | 0.260 | 0.379", "0.75 | 2.31 | 0.575 | 0.105", "1.00 | 3.08 | 1.036 | 0.000", "1.30 | 4.00 | 1.849 | 0.187", "1.52 | 4.69 | 2.738 | 0.641", "1.74 | 5.35 | 3.942 | 1.449", "1.94 | 5.98 | 5.503 | 2.661"]}, "host_crystal": {"primitive_cell_Å": ["-4.7596 0.0000 0.0000", "2.3798 -4.1219 0.0000", "-2.3798 1.3740 4.3321"], "supercell_matrix": [[-2, -3, -1], [0, 2, -1], [3, 0, -1]], "nearest_image_Å": 12.7, "means_over_directions_in_r²SCAN": {"optical_permittivity": 3.1, "static_permittivity": 10.1, "mean_longitudinal_optical_phonon_meV": 108}, "masses_of_one_band_and_valley_in_HSE06": {"electron": {"density_of_states": 0.38, "harmonic_mean": 0.38}, "hole": {"density_of_states": 2.1, "harmonic_mean": 0.9}}}, "notes_on_the_results": {"notes_with_values_in_HSE06_unless_they_name_another_method": ["In F_O–Y_Al(-1), F has left its site.", "In F_O–Y_Al(-2), F has left its site."]}, "run_times": ["HSE06 relaxation and search for lower electronic states in our DFT code, 3 runs (190 atoms): 18 to 43 s each on one H100.", "HSE06 in our DFT code: both charges' relaxations, the points of both curves, and the searches for lower electronic states (190 atoms): 151 s on one H100.", "HSE06 relaxation of the perfect supercell, and band edges in the primitive cell, in our DFT code (190 atoms): 22 s on one H200.", "HSE06 electron–phonon couplings with the band edges in our DFT code (190 atoms): 102 s on one H100.", "DD-r²SCAN in our DFT code: both charges' relaxations, the points of both curves, and the searches for lower electronic states (190 atoms): 225 s on one H100.", "DD-r²SCAN relaxation of the perfect supercell, and band edges in the primitive cell, in our DFT code (190 atoms): 15 s on one H100.", "HISS in our DFT code: both charges' relaxations, the points of both curves, and the searches for lower electronic states (190 atoms): 199 s on one H100.", "HISS relaxation of the perfect supercell, and band edges in the primitive cell, in our DFT code (190 atoms): 28 s on one H200.", "r²SCAN in our DFT code: both charges' relaxations, the points of both curves, and the searches for lower electronic states (190 atoms): 635 s on 32 vCPUs (Intel Xeon 6975P-C).", "r²SCAN relaxation of the perfect supercell, and band edges in the primitive cell, in our DFT code (190 atoms): 20 s on 32 vCPUs (Intel Xeon)."]}